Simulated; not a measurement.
{"material": "amorphous In₅₇Sn₄₃ oxide", "family": "amorphous oxide semiconductors", "design": {"base": "Sn", "second": "In", "second_percent": 57, "third": null, "third_percent": 0, "fourth": null, "fourth_percent": 0}, "nominal_atomic_percent": {"In": 20.99, "O": 63.17, "Sn": 15.84}, "method": "The learned potential PET-MAD-S 1.6 cooled 6 melts of about 101 atoms (starting temperature 3600 to 3900 K) at 79 to 250 K/ps, with its pressure corrected to DFT's, to 45% of their starting temperature, and then to 300 K in a few ps. r²SCAN+rVV10 then relaxed each glass's atoms and volume at 0 K. Springs kept the hot anions from pairing. So fast a quench leaves more disorder than a real glass has, and the composition may really crystallise or unmix. VASP then calculated the cells in r²SCAN+rVV10 at one k-point, without spin. A cell counts as relaxed if no force is over 0.15 eV/Å. A learned potential proposes how the ions follow a strain or a field, and directions in which it slides are pinned. That can leave one cell's modulus a fifth too high. The moduli are Voigt's averages, an upper bound. Neighbours are counted within 1.32 times the cation's usual distance to its three nearest anions, and their means are over the cations. The mean bond length averages each kind of bond's median. The formation energy is from the elements' crystals and molecules, whose runs had their own cutoff and k-meshes, with no correction. The electrons' responses are plain r²SCAN's. ε∞ is from our DFT code, by perturbation theory on a 3×3×3 mesh, with the cells as VASP had relaxed them. The ions' part of κ is VASP's, with Born charges from a finite field at one k-point. The spectrum is VASP's, of independent electrons on a 3×3×3 mesh, with the empty bands raised by HSE06's shift. Tauc's line is fitted where α is 30,000 to 200,000 per cm, and no gap is given where it ends well below the cells' lowest transitions. The index is at 633 nm, from our DFT code's ε∞, with that spectrum's dispersion.", "check_against_measurements": {"summary": "Against measurements on dense films and bulk glasses of oxides and oxynitrides, this method's mean error, and its root-mean-square error in a change, were: density 1% low and 5% (45 cases); Young's modulus 18% low and 21% (29 cases); index 1% high and 3% (34 cases); dielectric constant κ 3% low and 37% (76 cases); Tauc gap 13% low and 23% (31 cases, and 1 with no value). Over amorphous materials of all sorts, they were 1% high and 2% for 50 bond lengths, and 1% high and 13% for 53 coordination numbers. No formation energy or thermal conductivity was compared. Those cases had ε∞ from VASP's finite field at one k-point, so the index and κ with our DFT code's ε∞ haven't been compared with measurements.", "properties": {"density": {"bar": "met", "least_change_taken_as_resolved": "12%"}, "Young's modulus": {"bar": "missed, with an error in a change of 21% (23% among films), against a bar of 11% and 64% for predicting no change", "least_change_taken_as_resolved": "26%"}, "refractive index": {"bar": "missed, with an error in a change of 4.1% among films, against a bar of 3.5% and 19% for predicting no change", "least_change_taken_as_resolved": "7%"}, "dielectric constant κ": {"bar": "missed, with an error in a change of 37% (45% among films), against a bar of 15% and 90% for predicting no change", "least_change_taken_as_resolved": "57%"}, "mean bond length": {"bar": "missed, with an error in a change of 2.7% among films, against a bar of 2% and 22% for predicting no change", "least_change_taken_as_resolved": "4%"}, "mean coordination number": {"bar": "missed, with an error in a change of 13% (15% among films), against a bar of 10% and 69% for predicting no change", "least_change_taken_as_resolved": "17%"}}}, "density_g_per_cm3": {"mean": 6.74, "standard_error": 0.038, "cells": 6}, "youngs_modulus_gpa": {"mean": 115.316, "standard_error": 3.373, "cells": 6}, "refractive_index": {"mean": 2.171, "standard_error": 0.012, "cells": 4}, "static_dielectric_constant": {"mean": 16.087, "standard_error": 0.577, "cells": 4}, "tauc_gap_ev": {"mean": 2.081, "standard_error": 0.054, "cells": 4}, "mean_coordination": {"mean": 5.808, "standard_error": 0.013, "cells": 6}, "mean_bond_length_angstrom": {"mean": 2.121, "standard_error": 0.002, "cells": 6}, "formation_energy_ev_per_atom": {"mean": -1.771, "standard_error": 0.004, "cells": 6}, "reuss_lower_bound_on_youngs_modulus_gpa": 105.635, "neighbours": {"In": {"O": {"number": 5.789, "median_distance_angstrom": 2.163}}, "O": {"In": {"number": 1.93, "median_distance_angstrom": 2.163}, "Sn": {"number": 1.458, "median_distance_angstrom": 2.066}}, "Sn": {"O": {"number": 5.833, "median_distance_angstrom": 2.066}}}, "spectrum": {"note": "Near and below the gap it includes the defect states that so fast a quench leaves.", "photon_energy_ev": [1.1, 1.6, 2.1, 2.6, 3.1, 3.6, 4.1, 4.6, 5.1], "epsilon_2": [0.0, 0.005, 0.039, 0.194, 0.498, 0.826, 1.156, 1.44, 1.621]}, "notes_on_the_results": {"remarks": ["1 of the 6 melts showed Bragg peaks at first, and ended amorphous only when cooled again, faster.", "HSE06's highest filled and lowest empty levels at Γ, which may be a defect's, lie 1.71, 2.00, 2.11, 2.20 eV apart in the cells. It puts the six levels on each side of the gap 1.08 eV further apart, on average, than r²SCAN does.", "Tauc's line is fitted to the cells' mean r²SCAN spectrum of independent electrons, raised by that much, where α is 30,000 to 200,000 cm⁻¹. α first reaches 10,000 cm⁻¹ at 2.60 eV and 100,000 cm⁻¹ at 4.05 eV.", "The cells' own indices are 2.193, 2.189, 2.156, 2.146, and those cells' mean density is 6.752 g/cm³."]}, "run_times": ["melt and quench on the learned potential PET-MAD-S 1.6 (98 atoms): 10,364 s on 4 vCPUs (Intel Xeon).", "r²SCAN response to a field in our DFT code, 4 runs (98 to 103 atoms): 29 to 44 s each on one H100."]}